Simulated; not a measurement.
{"formula": "LiMg(NH3)2(BH4)3", "space_group": "P6_3/m", "property": "band gap under pressure", "method": {"name": "r²SCAN, from cells of slightly less and more volume with the shape and atoms relaxed, at 0 K", "program": "dft", "known_error": "In our tests of r²SCAN on nine mostly stiff crystals without moments, the gap's dE/d ln V was on average 1.0 eV from the measured one and its dE/dP 7 meV per GPa, though a soft crystal's error per GPa can be many times that."}, "notes": ["The remaining notes are on the crystal's structure and ground state.", "The gap in r²SCAN is typically 20 to 30% too narrow, by our tests."], "values": {"gap_slope_with_pressure_meV_per_GPa": 194, "gap_slope_with_log_volume_eV": -3.39, "least_direct_gap_slope_with_log_volume_eV": -3.39, "hydrostatic_bulk_modulus_GPa": 17.5}, "structure": {"cell": {"a": 7.778, "c": 7.845}, "sites": [["Li", "2b", 0, 0, 0], ["Mg", "2c", "1/3", "2/3", 0.25], ["B", "6h", 0.0567, 0.3061, 0.25], ["N", "4f", "1/3", "2/3", 0.5205], ["H", "6h", 0.0313, 0.4496, 0.25], ["H", "6h", 0.1247, 0.7674, 0.25], ["H", "12i", 0.0221, 0.7881, 0.6216], ["H", "12i", 0.227, 0.6921, 0.5698]], "relaxed_in": "r²SCAN", "starting_structure": "a calculated one from the Open Quantum Materials Database"}, "ground_state": {"method": "r²SCAN", "program": "dft", "energy_above_hull_meV_per_atom": 0, "band_gap_eV": 6.99, "magnetic_order": "none"}, "notes_on_the_results": {"notes": ["With 2% less and more volume (steps of 0.02 in ln V), and the shape and atoms relaxed, the pressure changes by +0.37 and −0.33 GPa, which is a bulk modulus of 17.5 GPa. Each 1% of volume changes a by 0.30% and c by 0.39%.", "The r²SCAN gap changes by +68 meV when squeezed and by −67 meV when stretched, so dE/d ln V is −3.39 eV and dE/dP is 193.5 meV per GPa.", "The gap stays direct, so the least direct gap has nearly the same slope.", "The remaining notes are on the crystal's structure and ground state.", "The crystal's relaxation began in space group P6_3 with 50 atoms in the primitive cell, and ended within 0.03 Å of the higher symmetry of space group P6_3/m."]}, "run_times": {"this_property": ["r²SCAN relaxation in a fixed cell, 5 runs (50 atoms, 5×5×5 k-mesh): from 13 s (1 step) to 43 s (7 steps) on 16 vCPUs (AMD EPYC), summing to 2.1 min.", "r²SCAN single point with band energies, 3 runs (50 atoms, 3×3×3 k-mesh, bands at 21 k-points): 8 to 15 s each on 16 vCPUs (AMD EPYC), summing to 35 s.", "Together these used 43 vCPU-minutes."]}}